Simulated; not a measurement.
{"formula": "PtAgAu2", "space_group": "P4/mmm", "property": "plasma frequency and Fermi velocity", "method": {"name": "r²SCAN", "program": "The DFT code and BoltzTraP2 26.3.1", "known_error": "In our tests on 28 metals, its plasma frequencies missed the measured ones by 13% in the median and were mostly too high, most of all in the magnets Fe and FeSn, at 1.7 and 2.6 times the measured."}, "notes": ["BoltzTraP2 interpolated the bands from 693 irreducible k-points. The sums over the Fermi surface are at 300 K, without spin–orbit coupling. The plasma frequency is Drude's, unscreened. All electrons are taken to have one mean free path λ, which isn't calculated. Correlations that make electrons heavier are left out."], "values": {"plasma_frequency_eV": 6.73, "rms_fermi_velocity_1e5_m_per_s": 8.65, "resistivity_times_mean_free_path_1e-16_ohm_m2": 10.8, "lowest_plasma_frequency_eV": 6.66, "highest_plasma_frequency_eV": 6.86, "resistivity_times_mean_free_path_along_best_axis_1e-16_ohm_m2": 10.3, "resistivity_times_mean_free_path_along_worst_axis_1e-16_ohm_m2": 11.1}, "structure": {"cell": {"a": 4.132, "c": 3.936}, "sites": [["Pt", "1a", 0, 0, 0], ["Ag", "1c", 0.5, 0.5, 0], ["Au", "2e", 0, 0.5, 0.5]], "relaxed_in": "r²SCAN", "starting_structure": "a calculated one from the Alexandria database"}, "ground_state": {"method": "r²SCAN", "program": "dft", "energy_above_hull_meV_per_atom": 25, "magnetic_order": "none"}, "notes_on_the_results": {"notes": ["The plasma frequency is 6.66 eV in the ab plane and 6.86 along c, with a root mean square of 6.73. On their own k-mesh, these sums have 0.39 states per eV and atom at the Fermi level.", "The resistivity times λ is 11.1 × 10⁻¹⁶ Ω m² in the ab plane and 10.3 along c, with a harmonic mean of 10.8."]}, "run_times": {"this_property": ["r²SCAN single point with band energies, 5 runs (4 atoms, 640 k-points): from 15 s (bands at 115 k-points) to 18 s (bands at 693 k-points) on 4 vCPUs (Intel Xeon), summing to 85 s.", "BoltzTraP2, band interpolation and Boltzmann transport, 3 runs (4 atoms, 5 bands): from 8 s (115 irreducible k-points) to 9 s (693 irreducible k-points) on 4 vCPUs (AMD EPYC), summing to 25 s.", "Together these used 7.3 vCPU-minutes."]}}